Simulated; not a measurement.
{"material": "amorphous Zr₈₀Mg₁₂Sr₈ oxynitride with 17% N", "nominal_atomic_percent": {"Mg": 4.51, "N": 10.61, "O": 51.79, "Sr": 3.01, "Zr": 30.09}, "how_its_cells_were_made": "The learned potential PET-MAD-S 1.6 cooled 6 melts of about 98 atoms (starting temperature 3700 to 4300 K) at 88 to 730 K/ps, with its pressure corrected to DFT's, to 45% of their starting temperature, and then to 300 K in a few ps. VASP, in r²SCAN+rVV10 without spin, then relaxed each glass's atoms and volume at 0 K. Springs kept the hot anions from pairing. So fast a quench leaves more disorder than a real glass has, and the composition may really crystallise or unmix.", "cell": "Number 4 of 6. One cell's values scatter about the glass's.", "atoms_in_the_cell": {"Mg": 5, "N": 12, "O": 54, "Sr": 3, "Zr": 32}, "structure": {"method": "A learned potential's quench, last relaxed in r²SCAN+rVV10 by our DFT code.", "cubic_cell_side_angstrom": 11.125, "positions_angstrom": {"Mg": [[9.84, 6.92, 10.9], [8.24, 9.85, 3.29], [0.03, 9.66, 8.65], [3.1, 8.08, 4.43], [7.57, 3.84, 6.9]], "N": [[9.22, 2.69, 7.42], [9.33, 5.14, 9.61], [7.59, 2.21, 10.09], [3.74, 8.06, 6.49], [2.19, 1.0, 0.18], [10.51, 0.37, 9.62], [6.83, 5.78, 3.16], [10.12, 3.02, 0.81], [6.59, 4.91, 10.44], [6.11, 2.34, 7.37], [2.25, 1.39, 3.07], [7.94, 10.56, 10.25]], "O": [[6.78, 8.77, 2.53], [0.89, 5.55, 8.38], [2.44, 11.08, 6.05], [0.37, 1.54, 5.7], [5.57, 7.13, 8.86], [5.03, 1.62, 10.7], [1.43, 4.43, 3.04], [7.44, 10.18, 5.01], [9.1, 8.0, 4.6], [4.89, 9.91, 8.95], [4.13, 4.1, 10.13], [4.95, 10.91, 5.94], [7.56, 2.59, 1.81], [8.15, 4.08, 4.98], [5.22, 0.22, 2.84], [3.36, 2.9, 8.0], [0.15, 6.48, 1.13], [10.46, 8.62, 10.12], [7.73, 8.32, 8.26], [2.87, 6.45, 9.78], [6.24, 4.87, 7.84], [1.44, 3.83, 10.98], [8.81, 5.62, 7.02], [10.91, 0.57, 1.21], [3.21, 9.75, 0.77], [10.1, 9.6, 7.02], [8.85, 5.49, 1.29], [4.31, 7.71, 2.96], [5.56, 7.76, 0.42], [8.35, 0.0, 1.7], [3.0, 5.96, 4.55], [10.52, 2.86, 3.48], [10.26, 5.93, 3.63], [2.79, 0.37, 8.6], [4.93, 3.71, 2.85], [1.22, 7.8, 3.75], [8.24, 1.6, 4.37], [5.6, 10.32, 0.28], [0.54, 9.23, 1.38], [0.11, 4.23, 5.77], [3.96, 5.65, 1.29], [3.08, 9.96, 3.49], [10.26, 10.04, 3.45], [9.07, 8.3, 1.43], [6.92, 7.26, 5.98], [5.38, 4.99, 5.32], [2.96, 2.48, 5.53], [0.78, 2.82, 8.61], [3.52, 5.39, 7.39], [7.85, 7.39, 10.55], [0.86, 7.14, 6.28], [5.52, 2.18, 4.8], [1.87, 9.05, 8.22], [7.73, 10.97, 7.38]], "Sr": [[2.25, 7.46, 0.87], [0.55, 9.8, 5.36], [3.38, 3.1, 1.17]], "Zr": [[5.13, 6.56, 6.8], [7.32, 7.12, 1.48], [8.3, 9.05, 6.46], [3.81, 0.61, 4.29], [10.81, 4.74, 1.9], [1.93, 1.63, 7.27], [6.52, 8.97, 9.88], [6.72, 0.76, 5.84], [2.19, 7.12, 7.78], [3.79, 0.01, 10.41], [9.82, 10.09, 0.13], [9.46, 1.63, 2.25], [1.71, 10.87, 1.78], [5.81, 3.11, 9.36], [2.31, 4.33, 9.21], [4.62, 3.44, 6.41], [9.74, 2.58, 5.47], [4.61, 5.7, 3.25], [6.74, 3.38, 3.53], [0.97, 5.92, 4.74], [1.38, 2.73, 4.19], [4.92, 9.46, 2.12], [8.37, 4.01, 11.06], [10.57, 8.12, 2.81], [7.64, 6.22, 8.8], [10.33, 4.51, 7.92], [0.43, 1.93, 10.71], [3.67, 9.96, 7.31], [8.15, 6.19, 4.76], [6.9, 0.77, 0.4], [8.69, 0.93, 8.79], [4.79, 6.02, 10.56]]}}, "density": {"method": "The volume that VASP's r²SCAN+rVV10 gave after the learned potential's quench.", "known_error": "It was 4% from the measured density (root mean square) in 45 oxide glasses and dense films.", "g_per_cm3": 5.23}, "thermal_conductivity": {"method": "Calculated by the harmonic theory of Allen and Feldman, in r²SCAN+rVV10 without spin, by our plane-wave PAW DFT code. That relaxed the cell's atoms again at its volume, to 0.003 eV/Å, and found its force constants by perturbation theory, at 500 eV and Γ. They were interpolated to 4×4×4 wavevectors, with the long-ranged forces of the Born charges. A mode's diffusivity sums its couplings to the others by the heat flux, and we gave that sum's delta function a Gaussian's standard deviation of 1.1 meV, which is four spacings of the lower half of the modes. The modes have Bose–Einstein statistics, and the structure is frozen at every temperature. Anharmonicity, the long free paths of sound waves, any electrons' heat and a film's interfaces are left out.", "known_error": "It usually reads low, and it failed its check on films. For about 55 bulk oxide glasses at room temperature, it gave a median 0.8 of the measured value, and 0.65 to 1.1 for eight in ten. About a quarter of those were measured as diffusivities, which we multiplied by our own heat capacities. For 19 oxide and nitride films the median was 0.8 too, but that range was 0.5 to 1.6, and it predicted the changes between one laboratory's films no better than assuming none. In–Zn and In–Ga–Zn oxides read 0.45 to 0.75, and no oxide of Hf or Zr could be checked. Other temperatures are nearly unchecked, and the cold values can be much lower still, as Si₃N₄'s was at 100 K.", "at_300_k_w_per_m_k": 0.976, "along_x_y_and_z_at_300_k_w_per_m_k": [1.01, 0.989, 0.932], "by_temperature_w_per_m_k": {"100 K": 0.476, "150 K": 0.672, "200 K": 0.812, "250 K": 0.909, "300 K": 0.976, "400 K": 1.06, "500 K": 1.1, "600 K": 1.13}}, "dielectric_response": {"method": "Perturbation theory in r²SCAN+rVV10 by our DFT code, on a shifted 2×2×2 mesh, with the ions' part from the harmonic modes at Γ. One soft mode can dominate that part in a cell.", "known_error": "These weren't themselves checked against measurements. In 356 oxide cells both constants were a median 2% above those of a method in VASP, whose static constant erred by about 25% against measured oxides. That one was 1.6 to 1.8 times too high for five of nine films with much La or Zr, and only 0.4 to 0.6 of the four highest measured constants, those of Nb₂O₅, SrTa₂O₆, LaLuO₃ and a bismuth borate.", "electronic_dielectric_constant": 4.92, "static_dielectric_constant": 20.8, "mean_born_charges_e": {"Mg": 2.08, "N": -3.16, "O": -2.57, "Sr": 2.67, "Zr": 4.95}}, "notes_on_the_results": {"remarks": ["1 of the 6 melts showed Bragg peaks at first, and ended amorphous only when cooled again, faster."]}, "run_times": ["r²SCAN+rVV10 relaxation, perturbation theory with a field and Allen–Feldman sums in our DFT code (106 atoms): 634 s on 16 vCPUs (AMD EPYC)."]}